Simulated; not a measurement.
{"guest": "Ge", "face": "NiSi(111)", "about": "Ge in place of Si, from the face inwards. That bears on whether it gathers at the face of a growing film of NiSi, or is buried in it. The face was cut from the crystal with a = 5.16, b = 3.36, c = 5.60 Å, with Ni and Si outermost.", "method": "Plane-wave PAW DFT in VASP 6.6.1, with its usual datasets at 450 eV. rev-vdW-DF2 made the structures, from the proposals of the learned potential PET-MAD. RPBE, BEEF-vdW and r²SCAN+rVV10 are single points on those, with all lengths scaled to each one's own lattice. The face is an ideal one, in a small cell with no other defect, and energies are electronic unless they say otherwise. The slab is Ni36Si40, 10.7 Å thick with its lowest 26 atoms held, in a cell of 0.77 nm² by 24.3 Å. Its k-mesh is 2×3 shifted for structures and 4×5 shifted for energies, which are extrapolated from a Gaussian smearing of 0.2 eV, and have a dipole correction. The slab's runs have no spin, and each state was tested for a magnet from one start in rev-vdW-DF2. As the clean slab relaxed, an atom moved by 0.33 Å from the ideal cut. Against rev-vdW-DF2's, lengths are +1.0% in RPBE, +0.5% in BEEF-vdW, -0.8% in r²SCAN+rVV10. The guest is counted from solid Ge, and the atom that it replaces from solid Si, which needn't be in equilibrium with this compound.", "search": "One Si atom was replaced in each of 4 of its planes. At each site, PET-MAD relaxed 32 starts up to 1.5 Å off the site, and DFT the lowest one or two that stayed within 2.4 Å of it and left the other atoms on theirs. Any structure in which whole planes of the film had slid was set aside, even if lower, since these values are for the unfaulted film. The guest may be lower between the atoms, on top of the face, or where a neighbour has filled the site, none of which is sought here, and nor is any barrier.", "known_errors": ["Our check against measurements, mostly quoted ones, had only lone atoms in pure metals, with no halogen and only two on a lattice site. It added the interstitials' zero-point energies. For the deepest H's energy against the enthalpy of solution in the bulk, in 14 cases (H), rev-vdW-DF2 was off by a mean 0.11 eV (24% of their mean size), and by 21% in the changes between them, which met our mark. The first figure is 42% in RPBE, 52% in BEEF-vdW and 23% in r²SCAN+rVV10. For the face's state against the deepest, beside the enthalpy of segregation, in 15 cases (C, S, Si and H), rev-vdW-DF2 was off by a mean 0.29 eV (23% of their mean size), and by 56% in the changes between them, which missed our mark. The first figure is 25% in RPBE, 25% in BEEF-vdW and 30% in r²SCAN+rVV10. Those on a lattice site were off by 0.70 eV (50%) and 0.75 eV (79%), against measurements that we had marked beforehand as weak.", "In random samples, the differences between a case's states and tops moved by a mean 0.01 eV (1% of their mean size) and at most 0.10 eV, in 174 cases, with two more k-points each way in rev-vdW-DF2. Lone atoms' formation energies then moved by a mean 0.01 eV (1% of their mean size) and at most 0.14 eV, in 171 cases. The Bader charges' grid wasn't tested.", "Our DFT code, a second code with its own datasets, differed on the energies between states and tops by a mean 0.02 eV (1% of their mean size) and at most 0.14 eV, in 122 cases, and in r²SCAN+rVV10 by a mean 0.02 eV (1% of their mean size) and at most 0.15 eV, in 122 cases. It didn't repeat the formation energies.", "On lattice sites, a larger slab moved those differences in rev-vdW-DF2 by a mean 0.11 eV (13% of their mean size) and at most 0.53 eV, in 18 cases, and the formation energies by a mean 0.09 eV (5% of their mean size) and at most 0.59 eV, in 20 cases.", "Between the atoms, a larger slab moved those differences in rev-vdW-DF2 by a mean 0.08 eV (4% of their mean size) and at most 0.37 eV, in 9 cases, and the formation energies by a mean 0.05 eV (4% of their mean size) and at most 0.20 eV, in 9 cases.", "With three times the starts, on the same potential, 1 of 119 states and 1 of 15 tops were new or over 0.05 eV lower."], "sites": [{"site_under_the_outermost_atoms_Å": 0.0, "the_guest_lies": "in the site", "formation_energy_eV": {"rev-vdW-DF2": -0.16, "RPBE": -0.14, "BEEF-vdW": -0.22, "r²SCAN+rVV10": -0.09, "range": "0.13 eV, 85% of their mean size", "signs": "agree"}, "energy_over_that_at_4.9_Å_eV": {"rev-vdW-DF2": -0.62, "RPBE": -0.63, "BEEF-vdW": -0.71, "r²SCAN+rVV10": -0.56, "range": "0.15 eV, 24% of their mean size", "signs": "agree"}, "in_rev-vdW-DF2": {"move_off_the_site_Å": 0.3, "height_over_the_clean_face's_outermost_atoms_Å": 0.28, "nearest_neighbours_Å": {"Ni": [2.42, 2.44, 2.52, 2.53], "Si": [2.65]}, "bader_charge_e": 0.19, "largest_move_of_a_film_atom_Å": 0.05, "it_and_its_neighbours_Å": "Ge 0.00 0.00 0.28; Ni 0.93 -2.09 -0.52; Ni -2.37 0.16 -0.29; Ni 1.88 0.17 -1.39; Ni -0.45 1.53 -1.69; Si -1.43 -2.03 -0.63"}}, {"site_under_the_outermost_atoms_Å": 0.3, "the_guest_lies": "in the site", "formation_energy_eV": {"rev-vdW-DF2": -0.07, "RPBE": -0.06, "BEEF-vdW": -0.12, "r²SCAN+rVV10": -0.04, "range": "0.08 eV, of values near zero", "signs": "agree"}, "energy_over_that_at_4.9_Å_eV": {"rev-vdW-DF2": -0.53, "RPBE": -0.55, "BEEF-vdW": -0.6, "r²SCAN+rVV10": -0.51, "range": "0.09 eV, 16% of their mean size", "signs": "agree"}, "in_rev-vdW-DF2": {"move_off_the_site_Å": 0.17, "height_over_the_clean_face's_outermost_atoms_Å": -0.11, "nearest_neighbours_Å": {"Ni": [2.33, 2.37, 2.49, 2.59], "Si": [2.6]}, "bader_charge_e": 0.14, "largest_move_of_a_film_atom_Å": 0.06, "it_and_its_neighbours_Å": "Ge 0.00 0.00 -0.11; Ni 0.15 2.29 -0.52; Ni 2.25 0.72 -0.26; Ni -0.77 -1.76 -1.70; Ni 0.19 0.56 -2.63; Si -2.46 -0.83 -0.26"}}, {"site_under_the_outermost_atoms_Å": 2.5, "the_guest_lies": "in the site", "formation_energy_eV": {"rev-vdW-DF2": 0.5, "RPBE": 0.53, "BEEF-vdW": 0.53, "r²SCAN+rVV10": 0.51, "range": "0.03 eV, 6% of their mean size", "signs": "agree"}, "energy_over_that_at_4.9_Å_eV": {"rev-vdW-DF2": 0.04, "RPBE": 0.04, "BEEF-vdW": 0.05, "r²SCAN+rVV10": 0.05, "range": "0.01 eV, of values near zero", "signs": "agree"}, "in_rev-vdW-DF2": {"move_off_the_site_Å": 0.04, "height_over_the_clean_face's_outermost_atoms_Å": -2.43, "nearest_neighbours_Å": {"Ni": [2.3, 2.34, 2.39, 2.42, 2.43, 2.46], "Si": [2.7, 2.79]}, "bader_charge_e": 0.25, "largest_move_of_a_film_atom_Å": 0.12, "it_and_its_neighbours_Å": "Ge 0.00 0.00 -2.43; Ni -0.28 0.26 -0.16; Ni 1.73 0.11 -3.99; Ni -2.37 0.12 -2.65; Ni -0.63 1.49 -4.23; Ni 0.76 -2.24 -3.00; Ni 1.63 1.66 -1.63; Si -1.55 -2.09 -3.16; Si 0.59 -1.99 -0.57"}}, {"site_under_the_outermost_atoms_Å": 4.9, "the_guest_lies": "in the site", "formation_energy_eV": {"rev-vdW-DF2": 0.46, "RPBE": 0.49, "BEEF-vdW": 0.49, "r²SCAN+rVV10": 0.47, "range": "0.03 eV, 6% of their mean size", "signs": "agree"}, "in_rev-vdW-DF2": {"move_off_the_site_Å": 0.04, "height_over_the_clean_face's_outermost_atoms_Å": -4.9, "nearest_neighbours_Å": {"Ni": [2.34, 2.36, 2.38, 2.41, 2.43, 2.44], "Si": [2.71, 2.72]}, "bader_charge_e": 0.24, "largest_move_of_a_film_atom_Å": 0.09, "it_and_its_neighbours_Å": "Ge 0.00 0.00 -4.90; Ni 1.74 0.09 -6.46; Ni -0.10 0.26 -2.56; Ni -2.37 0.09 -5.16; Ni -0.61 1.46 -6.72; Ni 1.63 1.64 -4.16; Ni 0.79 -2.23 -5.49; Si 0.66 -1.95 -3.13; Si -1.55 -2.09 -5.72"}}], "run_times": ["rev-vdW-DF2 single points on a crystal at several volumes in VASP, 3 runs (2 to 8 atoms): 395 to 1,259 s each on 16 vCPUs (AMD EPYC).", "RPBE single points on a crystal at several volumes in VASP, 3 runs (2 to 8 atoms): 23 to 200 s each on 16 vCPUs (AMD EPYC).", "BEEF-vdW single points on a crystal at several volumes in VASP, 3 runs (2 to 8 atoms): 395 to 592 s each on 16 vCPUs (AMD EPYC).", "r²SCAN+rVV10 single points on a crystal at several volumes in VASP, 3 runs (2 to 8 atoms): 207 to 719 s each on 16 vCPUs (AMD EPYC).", "a search with the learned potential PET-MAD, 5 runs (76 atoms): 49 to 97 s each on 16 vCPUs (AMD EPYC, Intel Xeon).", "rev-vdW-DF2 relaxation of a slab in VASP, with the learned potential PET-MAD choosing the steps, 6 runs (76 atoms): 348 to 814 s each on 16 vCPUs (AMD EPYC, Intel Xeon).", "rev-vdW-DF2 single point on a slab in VASP, with Bader's charges by critic2, 5 runs (76 atoms): 874 to 1,088 s each on 16 vCPUs (AMD EPYC).", "RPBE, BEEF-vdW and r²SCAN+rVV10 single points on a slab in VASP, 5 runs (76 atoms): 3,671 to 6,536 s each on 16 vCPUs (AMD EPYC).", "rev-vdW-DF2 test for spin in VASP, 5 runs (76 atoms): 2,308 to 7,613 s each on 16 vCPUs (AMD EPYC)."]}